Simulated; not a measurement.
{"formula": "Y2Pt4Ga5", "space_group": "Fmmm", "property": "optical response and colour of a metal", "method": {"name": "r²SCAN", "program": "dft", "known_error": "In our tests on 21 metals, its reflectance near 633 nm missed the measured one by 4 percentage points in the median, but by 19 to 28 in copper, TiN and AuAl₂, and in an earlier test by 38 in VN."}, "notes": ["The spectrum is that of independent particles, without local fields or spin–orbit coupling. The free electrons' damping isn't calculated, but taken as 0.1 eV. The transitions between bands are smeared by 0.1 eV, and their lifetimes, which would smooth peaks and dips, are left out.", "A reflectance is a flat surface's at normal incidence, and the colour is that of its mirror reflection in daylight. They and ε are means over polarisations. The film is free-standing and has that mean ε, and the sunlight is AM1.5G. The sphere is far smaller than the wavelength, and a value for a range is a mean over photon energy. The dip is the lowest clear local minimum from 390 to 750 nm, and its place is only rough.", "The lowest plasmon is taken as the first energy at which ε₁ rises through zero with an ε₂ under 2, or under 5 if that zero is sharp. The strongest peak of energy loss can lie far higher. Over 8 eV ε₁ often grazes zero, so the plasmon can be many eV wide, and another zero could have counted. Its energy hasn't been tested against measurement."], "values": {"unscreened_plasma_energy_of_free_electrons_eV": 3.45, "least_unscreened_plasma_energy_over_polarisations_eV": 2.96, "polarisation_of_plasmon_and_onset": "along a", "lowest_plasmon_eV": 14.63, "interband_onset_eV": null, "reflectance_percent": {"450 nm": 44, "550 nm": 49, "633 nm": 53, "650 nm": 54}, "permittivity_at_633_nm": {"ε1": 0.08, "ε2": 16}, "dip_in_reflectance": {"wavelength_nm": 420, "reflectance_percent": 42}, "interband_ε2": {"0.5 eV": 81, "0.75 eV": 57, "1 eV": 36, "1.25 eV": 30, "1.5 eV": 25, "2 eV": 15, "3 eV": 13, "5 eV": 7.8}, "colour_CIELAB": {"L*": 76, "a*": 1, "b*": 6, "C*": 6}, "sunlight_absorbed_by_an_opaque_piece_percent": 43, "daylight_through_a_10_nm_film_percent": 28, "width_of_hyperbolic_range_eV": 0.0, "absorption_of_a_small_sphere_in_water_um2_per_um3": {"400 to 700 nm": 17, "700 to 1350 nm": 5.7}, "mean_interband_ε2_from_800_to_2500_nm": 43}, "structure": {"cell": {"a": 5.367, "b": 9.152, "c": 16.286}, "sites": [["Y", "8i", 0, 0, 0.3727], ["Pt", "16m", 0, 0.158, 0.1309], ["Ga", "4a", 0, 0, 0], ["Ga", "8e", 0.25, 0.25, 0], ["Ga", "8f", 0.25, 0.25, 0.25]], "relaxed_in": "r²SCAN", "starting_structure": "a guess, made by putting other elements into a known structure and scaling its cell"}, "ground_state": {"method": "r²SCAN", "program": "dft", "energy_above_hull_meV_per_atom": 73, "magnetic_order": "none"}, "notes_on_the_results": {"notes": ["The free electrons' plasma energy is 3.45 eV (3.9 along a, 3.4 along b and 3.0 along c). The plasmon is given for light polarised along a, where the crystal conducts best. That polarisation's ε₁ first rises through zero at 1.61 eV, but with an ε₂ of 15 that is too damped to count as a plasmon. The lowest zero that is sharp, or has little loss, is the plasmon at 14.63 eV.", "Up to 8 eV, the mean ε₂ of the transitions between bands has a local peak of 81 at 0.5 eV. For light polarised along a, the ε₂ of the transitions between bands is already over 1 at 0.3 eV, the lowest energy that is looked at, so no onset is given. A clear window, in which it stays under 1 just above the plasmon, is looked for only where the plasmon lies under 5 eV.", "At 633 nm, by axis, ε is 6.3 + 15i along a, −8.4 + 12i along b and 2.4 + 21i along c. Depending on the polarisation, it reflects 44% along a, 63% along b and 53% along c, a contrast of 19 points.", "The absorption of a small sphere of it in water has no strong, clear peak between 0.5 and 5 eV, but rises to 61 μm² per μm³ by 5 eV. The sphere's plasmon needs ε₁ near −3.5 and a small ε₂.", "From 4.59 eV to 6.65 eV, ε₁ is negative for one polarisation and positive for another, and that is the widest of several such stretches. But to count as hyperbolic it has to be larger in size than ε₂ in both, and no such range is 0.05 eV wide. Within that stretch it comes nearest at 6.36 eV, where ε is −0.04 + 7.9i along a, 1.8 + 6.9i along b and −2.7 + 4.7i along c."]}, "run_times": {"this_property": ["r²SCAN single point with independent-particle optics (11 atoms, 288 k-points, 144-point k-mesh for the optics, 170 bands, k·p interpolation between the k-points): 2.1 min on 4 vCPUs (AMD EPYC)."]}}